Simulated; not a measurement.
{"formula": "SrZn2O3", "space_group": "Immm", "property": "point defect", "of": {"defect": "interstitial H"}, "method": {"name": "HSE06 supercell at one k-point, with the atoms held where r²SCAN left them after a search in PBEsol, and corrected for its size", "program": "VASP 6.6.1, with our DFT code for the band gap and the permittivities, and pydefect 0.10.1 for the correction", "known_error": "Hydrogen's levels were 0.09 eV from measured ones on average in eight semiconductors."}, "notes": ["Charges from +1 to −1 were calculated, in a supercell of 54 atoms whose images lie 9.6 Å apart. There, at one mean-value k-point, away from Γ, VASP relaxed 13 defect structures with PBEsol, and then, with r²SCAN, the best at each charge that the defect held. A relaxation stops, often at its first step in the second functional, once it is predicted to gain under 4 meV more in the first or 8 meV in the second, and that gain is counted. One that runs out of steps may have up to 50 meV left. The size correction (after Kumagai and Oba) uses a static permittivity of 13 to 31 by axis.", "Only its likeliest places were calculated, so a lower one may have been missed. Only the nearest neighbours are listed, so longer bonds may be left out.", "The remaining notes are on the crystal's structure and ground state.", "The gap of an oxide of Zn, Cd, In or tetravalent Sn in r²SCAN is often half the real one."], "caution": "Some of these results are doubtful; see the notes after them.", "values": {"host_band_gap_eV": 2.98, "stable_charges": [1, -1], "further_charges_may_be_stable": true, "transition_levels": [{"charges": "+1/-1", "above_valence_band_eV": 2.89, "below_conduction_band_eV": 0.1}]}, "structure": {"cell": {"a": 3.322, "b": 4.261, "c": 10.433}, "sites": [["Sr", "2a", 0, 0, 0], ["Zn", "4i", 0, 0, 0.3119], ["O", "2c", 0.5, 0.5, 0], ["O", "4j", 0.5, 0, 0.1986]], "relaxed_in": "r²SCAN", "starting_structure": "a calculated one from the Open Quantum Materials Database"}, "ground_state": {"method": "r²SCAN", "program": "our DFT code", "energy_above_hull_meV_per_atom": 33, "magnetic_order": "none"}, "notes_on_the_results": {"notes": ["VASP then ran HSE06 on three of the defect's structures and on the perfect cell, with the atoms held. Those are the states that were stable in r²SCAN or might become so, and the hybrid hasn't tested any other charge. The valence-band top is the perfect cell's highest level, moved by r²SCAN's step from its k-point to the true top, and the gap of 3.0 eV is HSE06's by our DFT code.", "As the Fermi level rises through the gap, the defect's charge goes from +1 to −1. (+1/−1) lies 2.89 eV above the valence-band top and 0.10 eV below the conduction-band bottom. It takes more than one electron at once, but there the charge 0 lies 0.09 eV higher by a hydrogen-like estimate, so near that a negative U isn't shown.", "Counting from the valence-band top, the study from r²SCAN's energies, in the same gap, has (+1/−1) at 2.82 eV.", "At a charge of +1, it has 1 O at 1.05 Å. At a charge of −1, it has 2 Zn at 1.72 Å and 2 Sr at 2.43 Å.", "The level (+1/−1) lies so near the conduction-band bottom that the charge −1 may not be stable. HSE06 often makes so wide a gap too narrow, by a few tenths of an eV or, in the widest, by over 2 eV, so levels may lie further from one edge or both than is given, and one just inside the true gap may be missed."]}, "run_times": {"this_property": ["Our DFT code, r²SCAN single point (6 atoms, 144 k-points): 5 s on 4 vCPUs (AMD EPYC).", "Our DFT code, HSE06 single point with band energies (6 atoms, 144 k-points, bands at 1 k-point): 15 s on 16 vCPUs (AMD EPYC).", "Our DFT code, r²SCAN single point with band energies (6 atoms, 243 k-points, bands at 4 k-points): 7 s on 4 vCPUs (AMD EPYC).", "Our DFT code, r²SCAN DFPT Γ-point phonons, permittivity and Born charges with their ground state (6 atoms, 200 k-points, further k-points of its own for the field's response): 13 s on 16 vCPUs (AMD EPYC).", "pydefect, finite-size charge corrections, 15 runs: 2 to 3 s each on 4 vCPUs (AMD EPYC), summing to 41 s.", "Its runs, timed or not, include those on the perfect crystal, and the semilocal search for the defect's structures."]}}